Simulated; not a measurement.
{"formula": "MnCrSbF6", "space_group": "C2/c", "property": "band gap and magnetic moments under pressure", "method": {"name": "r²SCAN+U (U = 1.7 eV on Mn and 1 eV on Cr), from cells of slightly less and more volume with the shape and atoms relaxed, at 0 K", "program": "dft", "known_error": "In our tests of r²SCAN on nine mostly stiff crystals without moments, the gap's dE/d ln V was on average 1.0 eV from the measured one and its dE/dP 7 meV per GPa, though a soft crystal's error per GPa can be many times that, and those tests say nothing of a magnet's slopes."}, "notes": ["The slopes leave out spin–orbit coupling, which can change them.", "The remaining notes are on the crystal's structure and ground state.", "In our tests on five chlorides and bromides, the gap in r²SCAN with a U was up to 1.5 eV too narrow. We have tested no fluoride, whose gap may be several eV too narrow.", "r²SCAN+U can choose the wrong magnetic order, or give one to a crystal that really has none.", "With a U, an order of the d orbitals can distort a crystal far more than it really does."], "caution": "The crystal's structure or ground state is in some doubt; see the notes after the results.", "structure": {"cell": {"a": 6.054, "b": 9.086, "c": 10.884, "beta": 101.6}, "sites": [["Mn", "4e", 0, 0.3408, 0.25], ["Cr", "4e", 0, 0.6807, 0.25], ["Sb", "4a", 0, 0, 0], ["F", "8f", 0.0865, 0.4794, 0.6512], ["F", "8f", 0.1024, 0.1837, 0.1323], ["F", "8f", 0.1389, 0.1649, 0.654]], "relaxed_in": "r²SCAN+U (U = 1.7 eV on Mn and 1 eV on Cr)", "starting_structure": "a calculated one from the Alexandria database"}, "values": {"gap_slope_with_pressure_meV_per_GPa": -36.4, "gap_slope_with_log_volume_eV": 1.46, "least_direct_gap_slope_with_log_volume_eV": 1.31, "log_moment_slope_with_log_volume": 0.08, "hydrostatic_bulk_modulus_GPa": 40.1}, "ground_state": {"method": "r²SCAN+U", "program": "dft", "energy_above_hull_meV_per_atom": 306, "band_gap_eV": 1.34, "band_gap_with_spin_orbit_eV": 1.26, "magnetic_order": "antiferromagnetic"}, "notes_on_the_results": {"notes": ["With 2% less and more volume (steps of 0.02 in ln V), and the shape and atoms relaxed, in the same magnetic order, the pressure changes by +0.85 and −0.75 GPa, which is a bulk modulus of 40.1 GPa. Each 1% of volume changes a by 0.57%, b by −0.09% and c by 0.63%, and the angles too.", "The r²SCAN+U gap changes by −27 meV when squeezed and by +31 meV when stretched, so dE/d ln V is 1.46 eV and dE/dP is −36.4 meV per GPa.", "The least direct gap changes by −24 meV when squeezed and by +28 meV when stretched, so its dE/d ln V is 1.31 eV and its dE/dP is −32.6 meV per GPa.", "The integral of the spin density's size, which is 1.10 μB per atom, changes by −0.16% when squeezed and by +0.15% when stretched, so d ln m/d ln V is 0.08.", "The remaining notes are on the crystal's structure and ground state.", "The crystal's relaxation began in space group P-31c with 18 atoms in the primitive cell, and didn't keep that symmetry.", "Started from a learned potential's guess instead, DFT relaxes the crystal into another form, with space group C2/c and 16.65 Å³ per atom, which is 9 meV per atom lower.", "Another structure of this formula, one from Alexandria in space group C2/c too but with its atoms arranged differently, lies 9 meV per atom below the crystal."]}, "run_times": {"this_property": ["r²SCAN+U relaxation in a fixed cell, 11 runs (36 atoms, 72 k-points, spin-polarised): from 44 s (3 steps) to 2.7 min (6 steps) on 16 vCPUs (AMD EPYC), summing to 21 min.", "r²SCAN+U single point with band energies, 3 runs (36 atoms, 72 k-points, bands at 51 k-points, spin-polarised): 62 to 73 s each on 16 vCPUs (AMD EPYC), summing to 3.4 min.", "Together these used 6.4 vCPU-hours."]}}